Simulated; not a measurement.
{"formula": "Bi4Ge3O12", "space_group": "I-43d", "property": "the elastic constants, and the bulk, shear and Young's moduli", "method": {"name": "small strains, starting from the crystal as relaxed in r²SCAN+rVV10", "program": "our DFT code", "run_in": "r²SCAN+rVV10", "as_run": ["Our DFT code strained the relaxed crystal, in r²SCAN+rVV10."], "in_general": "The cell is strained slightly along each independent direction, its atoms are relaxed, and the elastic constants are read from the stresses, in the ground state's own method and magnetic order. The moduli are Hill's means for a dense polycrystal at 0 K. They say how a perfect crystal gives at first, and nothing of when it yields or breaks. Our DFT code, VASP or ABINIT gives the forces and stresses, and our own scripts fit the constants to them. Outside our DFT code they also relax the atoms, and they correct VASP's stress for its cutoff."}, "notes": ["Our DFT code strained the relaxed crystal, in r²SCAN+rVV10."], "structure": {"cell": {"a": 10.467}, "sites": [["Bi", "16c", 0.0844, 0.0844, 0.0844], ["Ge", "12a", 0.375, 0, 0.25], ["O", "48e", 0.0382, 0.1245, 0.6793]], "relaxed_in": "r²SCAN+rVV10", "starting_structure": "a measured one from the Crystallography Open Database"}, "values": {"bulk_modulus_in_GPa": 64, "shear_modulus_in_GPa": 47, "Young's_modulus_in_GPa": 113}, "notes_on_the_results": {"notes": ["Elastic constants in GPa (atoms relaxed under strains of about 1%): C₁₁ = 131, C₁₂ = 30.8, C₄₄ = 45.0.", "A polycrystal, by Hill's mean: bulk modulus 64.0 GPa, shear modulus 46.9 GPa, Young's modulus 113 GPa, Poisson's ratio 0.21."]}, "run_times": {"this_calculation": ["Our DFT code, r²SCAN+rVV10 relaxation in a fixed cell for the elastic constants, 3 runs (38 atoms, 32 k-points): from 32 s (2 steps) to 3.6 min (6 steps) on 16 vCPUs, summing to 7.0 min."]}}